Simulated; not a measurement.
{"material": "amorphous Al₀.₆Ge₀.₄O₁.₇ on 4H-SiC", "family": "amorphous insulators on GaN and silicon carbide", "design": {"channel": "4H-SiC", "host": "Al", "guest": "Ge", "share": 0.4, "nitrogen": 0}, "what": "one periodic stack of amorphous Al₀.₆Ge₀.₄O₁.₇ and 4H-SiC(0001), with two interfaces", "formula": "Al24C120Ge16H24O80Si120", "method": "Quenched from the melt with the learned potential PET-MAD, and partly relaxed in r²SCAN with the channel's inner planes held. The barriers use this stack's line-up, HSE06 edges for the channel, and dielectric-dependent PBE0 edges for the vibrating glass. The channel is two mirrored halves, whose backs are capped with hydrogen and face each other across a gap.", "check_against_measurements": {"summary": "Barriers for holes were compared with 18 photoemission values from three groups, mostly of simple oxides on GaN. A change of insulator within one group's values was 0.63 eV off, against 1.03 eV for predicting no change, but among the metal oxides alone it was hardly better than predicting no change. Barriers for electrons failed the same check (1.6 eV off, no better than no change), and oxynitrides, the interface's own dipole and the other properties are unchecked.", "properties": {"barrier for holes": {"bar": "missed, with an error in a change of 0.63 eV, where 0.5 was allowed and predicting no change gives 1.03", "least_change_taken_as_resolved": "0.65 eV"}}, "failed": {"barrier for electrons": "an error in a change of 1.63 eV, against a bar of 0.50 and 1.60 for predicting no change"}}, "known_limit": "Against 12 measured cases on GaN and SiC, ten of this method's conduction edges were within about 0.8 eV, as often high as low. MgO's was about 3 eV too low, and that of an oxide of Al and Ti 1.5 eV too high. So a change in the barrier for electrons between insulators was no better than predicting none.", "caveats": ["By our own rule, a cell is partly crystallised if its cations' strongest Bragg peak is over half a perfect crystal's. Glassy ones have 0.15 to 0.4 of it, and some lie between.", "The hybrid's gaps of these glasses can miss those of real films by about 2 eV either way. Silica's is 9.9 eV against a measured 8.9 (Afanas'ev and Stesmans, 2000), and MgO's barriers on GaN are 2.3 eV for holes and 0.1 for electrons, against a measured 1.2 and 2.8 (Supardan and colleagues, 2019)."], "against_photoemission": "This very pair wasn't compared. In the check's Al₂O₃ on 4H-SiC, the insulator's conduction edge over the channel's valence edge is 0.82 eV below one group's measured value, and the barrier for holes is 0.71 eV above one group's measured value. This design may miss by another amount.", "quench_ps": 14.1, "partly_crystallised": false, "strongest_bragg_peak_of_the_cations": 0.292, "barriers_ev": {"electrons": 0.395, "holes": 3.239}, "r2scan_gap_at_one_k_point_ev": 2.331, "largest_force_left_ev_angstrom": 0.779, "structure_from_learned_potential": {"lattice_angstrom": [[9.228, 5.328, 0.0], [-9.228, 5.328, 0.0], [0.0, 0.0, 44.227]], "sites_fractional": [["Si", 0.9989, 0.5008, 0.6188], ["Si", 0.1653, 0.8271, 0.6206], ["Si", 0.9981, 0.9958, 0.6189], ["Si", 0.1667, 0.3371, 0.6206], ["Si", 0.332, 0.6647, 0.6191], ["Si", 0.3344, 0.1662, 0.6214], ["Si", 0.4961, 0.4928, 0.6205], ["Si", 0.6654, 0.8323, 0.6192], ["Si", 0.5, 0.9936, 0.6225], ["Si", 0.6607, 0.3283, 0.6209], ["Si", 0.8302, 0.6685, 0.6199], ["Si", 0.8374, 0.1672, 0.6207], ["C", 0.1663, 0.6646, 0.6042], ["C", 0.333, 0.9975, 0.6072], ["C", 0.1662, 0.1669, 0.6068], ["C", 0.3335, 0.4989, 0.6052], ["C", 0.499, 0.8307, 0.605], ["C", 0.4978, 0.3299, 0.6047], ["C", 0.6621, 0.6633, 0.6054], ["C", 0.8326, 0.9987, 0.6048], ["C", 0.6665, 0.1636, 0.607], ["C", 0.829, 0.4987, 0.6063], ["C", 0.0004, 0.8306, 0.6049], ["C", 0.0001, 0.3344, 0.605], ["Si", 0.1667, 0.6665, 0.5625], ["Si", 0.3334, 0.9997, 0.564], ["Si", 0.1669, 0.1669, 0.5636], ["Si", 0.3335, 0.4998, 0.563], ["Si", 0.4999, 0.8331, 0.5629], ["Si", 0.4996, 0.3326, 0.5629], ["Si", 0.6655, 0.6658, 0.563], ["Si", 0.833, 0.9999, 0.5628], ["Si", 0.6663, 0.1659, 0.5639], ["Si", 0.832, 0.4996, 0.5634], ["Si", 0.0003, 0.8327, 0.5628], ["Si", 0.0001, 0.3335, 0.5629], ["C", 0.1667, 0.5, 0.5486], ["C", 0.3333, 0.8333, 0.5486], ["C", 0.1667, 1.0, 0.5486], ["C", 0.3333, 0.3333, 0.5486], ["C", 0.5, 0.6667, 0.5486], ["C", 0.5, 0.1667, 0.5486], ["C", 0.6667, 0.5, 0.5486], ["C", 0.8333, 0.8333, 0.5486], ["C", 0.6667, 1.0, 0.5486], ["C", 0.8333, 0.3333, 0.5486], ["C", 0.0, 0.6667, 0.5486], ["C", 0.0, 0.1667, 0.5486], ["Si", 0.1667, 0.5, 0.5058], ["Si", 0.3333, 0.8333, 0.5058], ["Si", 0.1667, 1.0, 0.5058], ["Si", 0.3333, 0.3333, 0.5058], ["Si", 0.5, 0.6667, 0.5058], ["Si", 0.5, 0.1667, 0.5058], ["Si", 0.6667, 0.5, 0.5058], ["Si", 0.8333, 0.8333, 0.5058], ["Si", 0.6667, 1.0, 0.5058], ["Si", 0.8333, 0.3333, 0.5058], ["Si", 0.0, 0.6667, 0.5058], ["Si", 0.0, 0.1667, 0.5058], ["C", 0.1667, 0.6667, 0.4915], ["C", 0.3333, 0.0, 0.4915], ["C", 0.1667, 0.1667, 0.4915], ["C", 0.3333, 0.5, 0.4915], ["C", 0.5, 0.8333, 0.4915], ["C", 0.5, 0.3333, 0.4915], ["C", 0.6667, 0.6667, 0.4915], ["C", 0.8333, 0.0, 0.4915], ["C", 0.6667, 0.1667, 0.4915], ["C", 0.8333, 0.5, 0.4915], ["C", 0.0, 0.8333, 0.4915], ["C", 0.0, 0.3333, 0.4915], ["Si", 0.1667, 0.6667, 0.4488], ["Si", 0.3333, 0.0, 0.4488], ["Si", 0.1667, 0.1667, 0.4488], ["Si", 0.3333, 0.5, 0.4488], ["Si", 0.5, 0.8333, 0.4488], ["Si", 0.5, 0.3333, 0.4488], ["Si", 0.6667, 0.6667, 0.4488], ["Si", 0.8333, 0.0, 0.4488], ["Si", 0.6667, 0.1667, 0.4488], ["Si", 0.8333, 0.5, 0.4488], ["Si", 0.0, 0.8333, 0.4488], ["Si", 0.0, 0.3333, 0.4488], ["C", 1.0, 0.5, 0.4347], ["C", 0.1667, 0.8333, 0.4347], ["C", 0.0, 0.0, 0.4347], ["C", 0.1667, 0.3333, 0.4347], ["C", 0.3333, 0.6667, 0.4347], ["C", 0.3333, 0.1667, 0.4347], ["C", 0.5, 0.5, 0.4347], ["C", 0.6667, 0.8333, 0.4347], ["C", 0.5, 1.0, 0.4347], ["C", 0.6667, 0.3333, 0.4347], ["C", 0.8333, 0.6667, 0.4347], ["C", 0.8333, 0.1667, 0.4347], ["Si", 1.0, 0.5, 0.3919], ["Si", 0.1667, 0.8333, 0.3919], ["Si", 0.0, 0.0, 0.3919], ["Si", 0.1667, 0.3333, 0.3919], ["Si", 0.3333, 0.6667, 0.3919], ["Si", 0.3333, 0.1667, 0.3919], ["Si", 0.5, 0.5, 0.3919], ["Si", 0.6667, 0.8333, 0.3919], ["Si", 0.5, 1.0, 0.3919], ["Si", 0.6667, 0.3333, 0.3919], ["Si", 0.8333, 0.6667, 0.3919], ["Si", 0.8333, 0.1667, 0.3919], ["C", 0.1667, 0.6667, 0.3776], ["C", 0.3333, 0.0, 0.3776], ["C", 0.1667, 0.1667, 0.3776], ["C", 0.3333, 0.5, 0.3776], ["C", 0.5, 0.8333, 0.3776], ["C", 0.5, 0.3333, 0.3776], ["C", 0.6667, 0.6667, 0.3776], ["C", 0.8333, 0.0, 0.3776], ["C", 0.6667, 0.1667, 0.3776], ["C", 0.8333, 0.5, 0.3776], ["C", 0.0, 0.8333, 0.3776], ["C", 0.0, 0.3333, 0.3776], ["H", 0.1667, 0.6667, 0.3534], ["H", 0.3333, 0.0, 0.3534], ["H", 0.1667, 0.1667, 0.3534], ["H", 0.3333, 0.5, 0.3534], ["H", 0.5, 0.8333, 0.3534], ["H", 0.5, 0.3333, 0.3534], ["H", 0.6667, 0.6667, 0.3534], ["H", 0.8333, 0.0, 0.3534], ["H", 0.6667, 0.1667, 0.3534], ["H", 0.8333, 0.5, 0.3534], ["H", 0.0, 0.8333, 0.3534], ["H", 0.0, 0.3333, 0.3534], ["Si", 0.0055, 0.5098, 0.0], ["Si", 0.166, 0.8362, 0.9998], ["Si", 0.0016, 0.0025, 0.0007], ["Si", 0.1675, 0.3357, 0.0002], ["Si", 0.3395, 0.6774, 0.9994], ["Si", 0.3365, 0.1786, 0.998], ["Si", 0.5044, 0.5033, 1.0], ["Si", 0.6683, 0.8364, 0.0001], ["Si", 0.5071, 0.0054, 0.9997], ["Si", 0.6716, 0.3394, 0.0013], ["Si", 0.8369, 0.6708, 0.001], ["Si", 0.837, 0.1698, 0.0011], ["C", 0.1711, 0.6729, 0.0146], ["C", 0.337, 0.0069, 0.0111], ["C", 0.1695, 0.17, 0.0147], ["C", 0.3363, 0.5047, 0.0128], ["C", 0.5045, 0.8404, 0.0152], ["C", 0.5027, 0.3369, 0.0147], ["C", 0.6693, 0.6696, 0.0141], ["C", 0.835, 0.0034, 0.0148], ["C", 0.6707, 0.171, 0.0141], ["C", 0.8375, 0.505, 0.0152], ["C", 0.0014, 0.8365, 0.0148], ["C", 0.0015, 0.3388, 0.0138], ["Si", 0.1675, 0.6678, 0.0569], ["Si", 0.3339, 0.0013, 0.0558], ["Si", 0.1676, 0.1672, 0.0568], ["Si", 0.334, 0.5009, 0.0562], ["Si", 0.5006, 0.8347, 0.0571], ["Si", 0.4998, 0.3337, 0.057], ["Si", 0.6669, 0.667, 0.0569], ["Si", 0.8334, 0.0005, 0.0571], ["Si", 0.6673, 0.1669, 0.0571], ["Si", 0.8342, 0.501, 0.0573], ["Si", 0.0001, 0.8337, 0.0571], ["Si", 0.0002, 0.3343, 0.0568], ["C", 0.1667, 0.5, 0.071], ["C", 0.3333, 0.8333, 0.071], ["C", 0.1667, 1.0, 0.071], ["C", 0.3333, 0.3333, 0.071], ["C", 0.5, 0.6667, 0.071], ["C", 0.5, 0.1667, 0.071], ["C", 0.6667, 0.5, 0.071], ["C", 0.8333, 0.8333, 0.071], ["C", 0.6667, 1.0, 0.071], ["C", 0.8333, 0.3333, 0.071], ["C", 0.0, 0.6667, 0.071], ["C", 0.0, 0.1667, 0.071], ["Si", 0.1667, 0.5, 0.1139], ["Si", 0.3333, 0.8333, 0.1139], ["Si", 0.1667, 1.0, 0.1139], ["Si", 0.3333, 0.3333, 0.1139], ["Si", 0.5, 0.6667, 0.1139], ["Si", 0.5, 0.1667, 0.1139], ["Si", 0.6667, 0.5, 0.1139], ["Si", 0.8333, 0.8333, 0.1139], ["Si", 0.6667, 1.0, 0.1139], ["Si", 0.8333, 0.3333, 0.1139], ["Si", 0.0, 0.6667, 0.1139], ["Si", 0.0, 0.1667, 0.1139], ["C", 0.1667, 0.6667, 0.1281], ["C", 0.3333, 0.0, 0.1281], ["C", 0.1667, 0.1667, 0.1281], ["C", 0.3333, 0.5, 0.1281], ["C", 0.5, 0.8333, 0.1281], ["C", 0.5, 0.3333, 0.1281], ["C", 0.6667, 0.6667, 0.1281], ["C", 0.8333, 0.0, 0.1281], ["C", 0.6667, 0.1667, 0.1281], ["C", 0.8333, 0.5, 0.1281], ["C", 0.0, 0.8333, 0.1281], ["C", 0.0, 0.3333, 0.1281], ["Si", 0.1667, 0.6667, 0.1708], ["Si", 0.3333, 0.0, 0.1708], ["Si", 0.1667, 0.1667, 0.1708], ["Si", 0.3333, 0.5, 0.1708], ["Si", 0.5, 0.8333, 0.1708], ["Si", 0.5, 0.3333, 0.1708], ["Si", 0.6667, 0.6667, 0.1708], ["Si", 0.8333, 0.0, 0.1708], ["Si", 0.6667, 0.1667, 0.1708], ["Si", 0.8333, 0.5, 0.1708], ["Si", 0.0, 0.8333, 0.1708], ["Si", 0.0, 0.3333, 0.1708], ["C", 1.0, 0.5, 0.1849], ["C", 0.1667, 0.8333, 0.1849], ["C", 0.0, 0.0, 0.1849], ["C", 0.1667, 0.3333, 0.1849], ["C", 0.3333, 0.6667, 0.1849], ["C", 0.3333, 0.1667, 0.1849], ["C", 0.5, 0.5, 0.1849], ["C", 0.6667, 0.8333, 0.1849], ["C", 0.5, 1.0, 0.1849], ["C", 0.6667, 0.3333, 0.1849], ["C", 0.8333, 0.6667, 0.1849], ["C", 0.8333, 0.1667, 0.1849], ["Si", 1.0, 0.5, 0.2277], ["Si", 0.1667, 0.8333, 0.2277], ["Si", 0.0, 0.0, 0.2277], ["Si", 0.1667, 0.3333, 0.2277], ["Si", 0.3333, 0.6667, 0.2277], ["Si", 0.3333, 0.1667, 0.2277], ["Si", 0.5, 0.5, 0.2277], ["Si", 0.6667, 0.8333, 0.2277], ["Si", 0.5, 1.0, 0.2277], ["Si", 0.6667, 0.3333, 0.2277], ["Si", 0.8333, 0.6667, 0.2277], ["Si", 0.8333, 0.1667, 0.2277], ["C", 0.1667, 0.6667, 0.242], ["C", 0.3333, 0.0, 0.242], ["C", 0.1667, 0.1667, 0.242], ["C", 0.3333, 0.5, 0.242], ["C", 0.5, 0.8333, 0.242], ["C", 0.5, 0.3333, 0.242], ["C", 0.6667, 0.6667, 0.242], ["C", 0.8333, 0.0, 0.242], ["C", 0.6667, 0.1667, 0.242], ["C", 0.8333, 0.5, 0.242], ["C", 0.0, 0.8333, 0.242], ["C", 0.0, 0.3333, 0.242], ["H", 0.1667, 0.6667, 0.2662], ["H", 0.3333, 0.0, 0.2662], ["H", 0.1667, 0.1667, 0.2662], ["H", 0.3333, 0.5, 0.2662], ["H", 0.5, 0.8333, 0.2662], ["H", 0.5, 0.3333, 0.2662], ["H", 0.6667, 0.6667, 0.2662], ["H", 0.8333, 0.0, 0.2662], ["H", 0.6667, 0.1667, 0.2662], ["H", 0.8333, 0.5, 0.2662], ["H", 0.0, 0.8333, 0.2662], ["H", 0.0, 0.3333, 0.2662], ["O", 0.7252, 0.2408, 0.8079], ["Al", 0.4586, 0.8186, 0.6827], ["O", 0.6221, 0.4483, 0.7059], ["Al", 0.4012, 0.6021, 0.8869], ["O", 0.7986, 0.5958, 0.7519], ["O", 0.5027, 0.5277, 0.7477], ["O", 0.365, 0.2322, 0.8446], ["O", 0.1486, 0.1474, 0.8158], ["O", 0.4221, 0.6318, 0.7012], ["O", 0.7054, 0.2558, 0.9111], ["O", 0.6615, 0.0317, 0.7714], ["O", 0.3477, 0.4728, 0.8183], ["O", 0.927, 0.462, 0.8617], ["O", 0.6545, 0.9831, 0.9139], ["Al", 0.5068, 0.6081, 0.8342], ["O", 0.135, 0.9685, 0.8734], ["O", 0.1253, 0.7135, 0.7598], ["Ge", 0.4962, 0.3266, 0.6781], ["O", 0.6714, 0.8365, 0.6563], ["Al", 0.8013, 0.5995, 0.7115], ["O", 0.175, 0.7567, 0.8466], ["O", 0.8365, 0.9519, 0.8088], ["O", 0.8702, 0.4708, 0.7062], ["O", 0.9908, 0.363, 0.9139], ["O", 0.213, 0.5383, 0.8771], ["Ge", 0.2211, 0.8706, 0.8788], ["Al", 0.245, 0.6977, 0.7361], ["O", 0.9085, 0.5438, 0.8036], ["O", 0.6527, 0.0388, 0.8466], ["Ge", 0.1101, 0.575, 0.8498], ["O", 0.8606, 0.1759, 0.6565], ["O", 0.8438, 0.1657, 0.9618], ["Al", 0.7892, 0.0017, 0.7369], ["O", 0.5213, 0.4955, 0.9627], ["O", 0.8241, 0.1806, 0.7184], ["O", 0.4836, 0.4693, 0.6571], ["Ge", 0.6918, 0.1288, 0.9369], ["O", 0.5673, 0.4225, 0.915], ["O", 0.9535, 0.3702, 0.7608], ["Al", 0.2429, 0.4969, 0.6852], ["O", 0.0703, 0.1714, 0.9098], ["O", 0.6078, 0.8953, 0.7154], ["O", 0.3305, 0.6637, 0.656], ["O", 0.4525, 0.7548, 0.9076], ["O", 0.1449, 0.2846, 0.8598], ["O", 0.6627, 0.3, 0.7515], ["Ge", 0.4959, 0.3478, 0.8746], ["Al", 0.5855, 0.1507, 0.7777], ["Al", 0.7739, 0.0773, 0.8115], ["O", 0.4392, 0.0413, 0.7526], ["O", 0.0012, 0.5096, 0.6553], ["Al", 0.5392, 0.9032, 0.8769], ["O", 0.2036, 0.3634, 0.7743], ["O", 0.5, 0.9667, 0.658], ["O", 0.95, 0.2346, 0.8124], ["O", 0.1697, 0.3564, 0.6569], ["O", 0.3581, 0.7075, 0.9638], ["O", 0.6328, 0.3182, 0.8623], ["Al", 0.596, 0.1693, 0.8393], ["O", 0.2117, 0.0568, 0.7726], ["Ge", 0.3285, 0.169, 0.8032], ["O", 0.1454, 0.8299, 0.9631], ["Ge", 0.2785, 0.0356, 0.7301], ["Al", 0.4937, 0.9132, 0.7439], ["O", 0.1502, 0.3162, 0.964], ["Ge", 0.8661, 0.4062, 0.8981], ["O", 0.3401, 0.2042, 0.9609], ["O", 0.3566, 0.8486, 0.7125], ["O", 0.8597, 0.5477, 0.9185], ["O", 0.7093, 0.8209, 0.7555], ["O", 0.6788, 0.3444, 0.9648], ["O", 0.9833, 0.7375, 0.7029], ["Al", 0.7002, 0.4972, 0.9437], ["Al", 0.9569, 0.1844, 0.6885], ["O", 0.0147, 0.5299, 0.9632], ["Ge", 0.3904, 0.3464, 0.9337], ["Al", 0.5162, 0.8272, 0.9427], ["Al", 0.149, 0.3318, 0.8174], ["O", 0.8267, 0.6886, 0.6562], ["O", 0.5016, 0.518, 0.869], ["Al", 0.1978, 0.1505, 0.8677], ["O", 0.6398, 0.3196, 0.6573], ["O", 0.1119, 0.4877, 0.8174], ["Al", 0.763, 0.7828, 0.7899], ["O", 0.8382, 0.6588, 0.9635], ["O", 0.3123, 0.4491, 0.9157], ["Ge", 0.9563, 0.6651, 0.774], ["O", 0.9869, 0.9829, 0.6554], ["O", 0.1544, 0.587, 0.7041], ["O", 0.3392, 0.2322, 0.8984], ["O", 0.458, 0.1067, 0.8102], ["Ge", 0.0573, 0.6542, 0.6815], ["O", 0.9646, 0.096, 0.758], ["O", 0.1631, 0.8064, 0.6569], ["Ge", 0.0293, 0.6765, 0.9409], ["Al", 0.3946, 0.4657, 0.7803], ["Ge", 0.1323, 0.3514, 0.8958], ["Al", 0.0612, 0.2849, 0.7491], ["Ge", 0.5657, 0.6998, 0.7288], ["O", 0.721, 0.7167, 0.7052], ["Al", 0.5412, 0.376, 0.7419], ["O", 0.1108, 0.3215, 0.7104], ["O", 0.1326, 0.7355, 0.9076], ["O", 0.4035, 0.2382, 0.7168], ["Ge", 0.8228, 0.3361, 0.7315], ["O", 0.4914, 0.7385, 0.855], ["O", 0.4066, 0.725, 0.7564], ["Al", 0.9204, 0.3845, 0.8015], ["O", 0.6581, 0.8328, 0.9639], ["O", 0.9486, 0.8216, 0.787], ["O", 0.4112, 0.9678, 0.8785], ["O", 0.8887, 0.0006, 0.7028], ["Al", 0.0134, 0.1585, 0.9464], ["O", 0.5355, 0.0122, 0.9614], ["O", 0.346, 0.177, 0.6581], ["O", 0.4474, 0.3255, 0.7809], ["Al", 0.0267, 0.0194, 0.7872], ["O", 0.9935, 0.0066, 0.9644], ["O", 0.6219, 0.6332, 0.8058], ["Ge", 0.8282, 0.8483, 0.6765]]}, "structure_after_r2scan": {"lattice_angstrom": [[9.228, 5.328, 0.0], [-9.228, 5.328, 0.0], [0.0, 0.0, 44.227]], "sites_fractional": [["Si", 0.0, 0.5018, 0.6184], ["Si", 0.1666, 0.8296, 0.6197], ["Si", 0.9976, 0.9953, 0.6193], ["Si", 0.1694, 0.3389, 0.6205], ["Si", 0.3338, 0.6662, 0.6178], ["Si", 0.3358, 0.1671, 0.6203], ["Si", 0.5003, 0.4974, 0.618], ["Si", 0.6648, 0.8316, 0.6181], ["Si", 0.5019, 0.9945, 0.6222], ["Si", 0.6678, 0.3312, 0.6181], ["Si", 0.8324, 0.668, 0.618], ["Si", 0.8385, 0.1671, 0.6207], ["C", 0.1677, 0.6661, 0.6044], ["C", 0.335, 0.9989, 0.6074], ["C", 0.1665, 0.1668, 0.6075], ["C", 0.3352, 0.5003, 0.6047], ["C", 0.5001, 0.8318, 0.6047], ["C", 0.5001, 0.3309, 0.6042], ["C", 0.6653, 0.6661, 0.6045], ["C", 0.8326, 0.9983, 0.6053], ["C", 0.6683, 0.1634, 0.6067], ["C", 0.8327, 0.5004, 0.605], ["C", 0.0021, 0.8325, 0.6047], ["C", 0.0013, 0.3347, 0.6056], ["Si", 0.1667, 0.6666, 0.5623], ["Si", 0.3339, 0.9999, 0.5636], ["Si", 0.1666, 0.1667, 0.5636], ["Si", 0.3334, 0.4999, 0.5625], ["Si", 0.5002, 0.8334, 0.5624], ["Si", 0.4997, 0.3326, 0.5623], ["Si", 0.6661, 0.6665, 0.5622], ["Si", 0.833, 0.9998, 0.5628], ["Si", 0.6667, 0.1653, 0.5634], ["Si", 0.8332, 0.5001, 0.5624], ["Si", 0.0006, 0.8333, 0.5625], ["Si", 0.0002, 0.3335, 0.563], ["C", 0.1667, 0.5, 0.5486], ["C", 0.3333, 0.8333, 0.5486], ["C", 0.1667, 1.0, 0.5486], ["C", 0.3333, 0.3333, 0.5486], ["C", 0.5, 0.6667, 0.5486], ["C", 0.5, 0.1667, 0.5486], ["C", 0.6667, 0.5, 0.5486], ["C", 0.8333, 0.8333, 0.5486], ["C", 0.6667, 1.0, 0.5486], ["C", 0.8333, 0.3333, 0.5486], ["C", 0.0, 0.6667, 0.5486], ["C", 0.0, 0.1667, 0.5486], ["Si", 0.1667, 0.5, 0.5058], ["Si", 0.3333, 0.8333, 0.5058], ["Si", 0.1667, 1.0, 0.5058], ["Si", 0.3333, 0.3333, 0.5058], ["Si", 0.5, 0.6667, 0.5058], ["Si", 0.5, 0.1667, 0.5058], ["Si", 0.6667, 0.5, 0.5058], ["Si", 0.8333, 0.8333, 0.5058], ["Si", 0.6667, 1.0, 0.5058], ["Si", 0.8333, 0.3333, 0.5058], ["Si", 0.0, 0.6667, 0.5058], ["Si", 0.0, 0.1667, 0.5058], ["C", 0.1667, 0.6667, 0.4915], ["C", 0.3333, 0.0, 0.4915], ["C", 0.1667, 0.1667, 0.4915], ["C", 0.3333, 0.5, 0.4915], ["C", 0.5, 0.8333, 0.4915], ["C", 0.5, 0.3333, 0.4915], ["C", 0.6667, 0.6667, 0.4915], ["C", 0.8333, 0.0, 0.4915], ["C", 0.6667, 0.1667, 0.4915], ["C", 0.8333, 0.5, 0.4915], ["C", 0.0, 0.8333, 0.4915], ["C", 0.0, 0.3333, 0.4915], ["Si", 0.1667, 0.6667, 0.4488], ["Si", 0.3333, 0.0, 0.4488], ["Si", 0.1667, 0.1667, 0.4488], ["Si", 0.3333, 0.5, 0.4488], ["Si", 0.5, 0.8333, 0.4488], ["Si", 0.5, 0.3333, 0.4488], ["Si", 0.6667, 0.6667, 0.4488], ["Si", 0.8333, 0.0, 0.4488], ["Si", 0.6667, 0.1667, 0.4488], ["Si", 0.8333, 0.5, 0.4488], ["Si", 0.0, 0.8333, 0.4488], ["Si", 0.0, 0.3333, 0.4488], ["C", 1.0, 0.5, 0.4347], ["C", 0.1667, 0.8333, 0.4347], ["C", 0.0, 0.0, 0.4347], ["C", 0.1667, 0.3333, 0.4347], ["C", 0.3333, 0.6667, 0.4347], ["C", 0.3333, 0.1667, 0.4347], ["C", 0.5, 0.5, 0.4347], ["C", 0.6667, 0.8333, 0.4347], ["C", 0.5, 1.0, 0.4347], ["C", 0.6667, 0.3333, 0.4347], ["C", 0.8333, 0.6667, 0.4347], ["C", 0.8333, 0.1667, 0.4347], ["Si", 1.0, 0.5, 0.3919], ["Si", 0.1667, 0.8333, 0.3919], ["Si", 0.0, 0.0, 0.3919], ["Si", 0.1667, 0.3333, 0.3919], ["Si", 0.3333, 0.6667, 0.3919], ["Si", 0.3333, 0.1667, 0.3919], ["Si", 0.5, 0.5, 0.3919], ["Si", 0.6667, 0.8333, 0.3919], ["Si", 0.5, 1.0, 0.3919], ["Si", 0.6667, 0.3333, 0.3919], ["Si", 0.8333, 0.6667, 0.3919], ["Si", 0.8333, 0.1667, 0.3919], ["C", 0.1667, 0.6667, 0.3776], ["C", 0.3333, 0.0, 0.3776], ["C", 0.1667, 0.1667, 0.3776], ["C", 0.3333, 0.5, 0.3776], ["C", 0.5, 0.8333, 0.3776], ["C", 0.5, 0.3333, 0.3776], ["C", 0.6667, 0.6667, 0.3776], ["C", 0.8333, 0.0, 0.3776], ["C", 0.6667, 0.1667, 0.3776], ["C", 0.8333, 0.5, 0.3776], ["C", 0.0, 0.8333, 0.3776], ["C", 0.0, 0.3333, 0.3776], ["H", 0.1667, 0.6667, 0.3534], ["H", 0.3333, 0.0, 0.3534], ["H", 0.1667, 0.1667, 0.3534], ["H", 0.3333, 0.5, 0.3534], ["H", 0.5, 0.8333, 0.3534], ["H", 0.5, 0.3333, 0.3534], ["H", 0.6667, 0.6667, 0.3534], ["H", 0.8333, 0.0, 0.3534], ["H", 0.6667, 0.1667, 0.3534], ["H", 0.8333, 0.5, 0.3534], ["H", 0.0, 0.8333, 0.3534], ["H", 0.0, 0.3333, 0.3534], ["Si", 0.0037, 0.5052, 0.0005], ["Si", 0.1641, 0.8332, 0.9998], ["Si", 0.9994, 0.9996, 0.0008], ["Si", 0.1655, 0.3319, 0.0001], ["Si", 0.3369, 0.6739, 0.9994], ["Si", 0.3346, 0.1742, 0.9992], ["Si", 0.5023, 0.5002, 0.0003], ["Si", 0.6667, 0.8334, 0.0003], ["Si", 0.5038, 0.0019, 0.0004], ["Si", 0.6694, 0.336, 0.0015], ["Si", 0.8356, 0.6679, 0.001], ["Si", 0.8344, 0.1661, 0.0014], ["C", 0.1693, 0.6699, 0.0146], ["C", 0.3346, 0.0033, 0.0116], ["C", 0.1675, 0.1671, 0.0149], ["C", 0.3343, 0.5017, 0.0126], ["C", 0.5023, 0.837, 0.0152], ["C", 0.5015, 0.3346, 0.0149], ["C", 0.6681, 0.667, 0.014], ["C", 0.8331, 0.0004, 0.0149], ["C", 0.6687, 0.1682, 0.0142], ["C", 0.8359, 0.5021, 0.0151], ["C", 0.9998, 0.8342, 0.0147], ["C", 0.9999, 0.3352, 0.0138], ["Si", 0.1672, 0.6673, 0.0569], ["Si", 0.3333, 0.0003, 0.0561], ["Si", 0.1671, 0.1667, 0.057], ["Si", 0.3335, 0.5001, 0.0563], ["Si", 0.5003, 0.834, 0.0572], ["Si", 0.4998, 0.3335, 0.0571], ["Si", 0.6668, 0.6664, 0.0569], ["Si", 0.833, 0.9999, 0.0572], ["Si", 0.6671, 0.1665, 0.0572], ["Si", 0.8339, 0.5006, 0.0573], ["Si", 0.9997, 0.8332, 0.0571], ["Si", 0.9999, 0.3336, 0.0569], ["C", 0.1667, 0.5, 0.071], ["C", 0.3333, 0.8333, 0.071], ["C", 0.1667, 1.0, 0.071], ["C", 0.3333, 0.3333, 0.071], ["C", 0.5, 0.6667, 0.071], ["C", 0.5, 0.1667, 0.071], ["C", 0.6667, 0.5, 0.071], ["C", 0.8333, 0.8333, 0.071], ["C", 0.6667, 1.0, 0.071], ["C", 0.8333, 0.3333, 0.071], ["C", 0.0, 0.6667, 0.071], ["C", 0.0, 0.1667, 0.071], ["Si", 0.1667, 0.5, 0.1139], ["Si", 0.3333, 0.8333, 0.1139], ["Si", 0.1667, 1.0, 0.1139], ["Si", 0.3333, 0.3333, 0.1139], ["Si", 0.5, 0.6667, 0.1139], ["Si", 0.5, 0.1667, 0.1139], ["Si", 0.6667, 0.5, 0.1139], ["Si", 0.8333, 0.8333, 0.1139], ["Si", 0.6667, 1.0, 0.1139], ["Si", 0.8333, 0.3333, 0.1139], ["Si", 0.0, 0.6667, 0.1139], ["Si", 0.0, 0.1667, 0.1139], ["C", 0.1667, 0.6667, 0.1281], ["C", 0.3333, 0.0, 0.1281], ["C", 0.1667, 0.1667, 0.1281], ["C", 0.3333, 0.5, 0.1281], ["C", 0.5, 0.8333, 0.1281], ["C", 0.5, 0.3333, 0.1281], ["C", 0.6667, 0.6667, 0.1281], ["C", 0.8333, 0.0, 0.1281], ["C", 0.6667, 0.1667, 0.1281], ["C", 0.8333, 0.5, 0.1281], ["C", 0.0, 0.8333, 0.1281], ["C", 0.0, 0.3333, 0.1281], ["Si", 0.1667, 0.6667, 0.1708], ["Si", 0.3333, 0.0, 0.1708], ["Si", 0.1667, 0.1667, 0.1708], ["Si", 0.3333, 0.5, 0.1708], ["Si", 0.5, 0.8333, 0.1708], ["Si", 0.5, 0.3333, 0.1708], ["Si", 0.6667, 0.6667, 0.1708], ["Si", 0.8333, 0.0, 0.1708], ["Si", 0.6667, 0.1667, 0.1708], ["Si", 0.8333, 0.5, 0.1708], ["Si", 0.0, 0.8333, 0.1708], ["Si", 0.0, 0.3333, 0.1708], ["C", 1.0, 0.5, 0.1849], ["C", 0.1667, 0.8333, 0.1849], ["C", 0.0, 0.0, 0.1849], ["C", 0.1667, 0.3333, 0.1849], ["C", 0.3333, 0.6667, 0.1849], ["C", 0.3333, 0.1667, 0.1849], ["C", 0.5, 0.5, 0.1849], ["C", 0.6667, 0.8333, 0.1849], ["C", 0.5, 1.0, 0.1849], ["C", 0.6667, 0.3333, 0.1849], ["C", 0.8333, 0.6667, 0.1849], ["C", 0.8333, 0.1667, 0.1849], ["Si", 1.0, 0.5, 0.2277], ["Si", 0.1667, 0.8333, 0.2277], ["Si", 0.0, 0.0, 0.2277], ["Si", 0.1667, 0.3333, 0.2277], ["Si", 0.3333, 0.6667, 0.2277], ["Si", 0.3333, 0.1667, 0.2277], ["Si", 0.5, 0.5, 0.2277], ["Si", 0.6667, 0.8333, 0.2277], ["Si", 0.5, 1.0, 0.2277], ["Si", 0.6667, 0.3333, 0.2277], ["Si", 0.8333, 0.6667, 0.2277], ["Si", 0.8333, 0.1667, 0.2277], ["C", 0.1667, 0.6667, 0.242], ["C", 0.3333, 0.0, 0.242], ["C", 0.1667, 0.1667, 0.242], ["C", 0.3333, 0.5, 0.242], ["C", 0.5, 0.8333, 0.242], ["C", 0.5, 0.3333, 0.242], ["C", 0.6667, 0.6667, 0.242], ["C", 0.8333, 0.0, 0.242], ["C", 0.6667, 0.1667, 0.242], ["C", 0.8333, 0.5, 0.242], ["C", 0.0, 0.8333, 0.242], ["C", 0.0, 0.3333, 0.242], ["H", 0.1667, 0.6667, 0.2662], ["H", 0.3333, 0.0, 0.2662], ["H", 0.1667, 0.1667, 0.2662], ["H", 0.3333, 0.5, 0.2662], ["H", 0.5, 0.8333, 0.2662], ["H", 0.5, 0.3333, 0.2662], ["H", 0.6667, 0.6667, 0.2662], ["H", 0.8333, 0.0, 0.2662], ["H", 0.6667, 0.1667, 0.2662], ["H", 0.8333, 0.5, 0.2662], ["H", 0.0, 0.8333, 0.2662], ["H", 0.0, 0.3333, 0.2662], ["O", 0.7058, 0.2055, 0.8111], ["Al", 0.5025, 0.8177, 0.6777], ["O", 0.5885, 0.4015, 0.7066], ["Al", 0.3939, 0.5814, 0.8872], ["O", 0.7626, 0.5547, 0.7518], ["O", 0.4676, 0.4793, 0.7458], ["O", 0.3371, 0.2013, 0.849], ["O", 0.1324, 0.1081, 0.8119], ["O", 0.4264, 0.6235, 0.699], ["O", 0.6997, 0.2452, 0.9114], ["O", 0.6523, 0.9995, 0.775], ["O", 0.3213, 0.4344, 0.8198], ["O", 0.917, 0.439, 0.8633], ["O", 0.6403, 0.972, 0.9148], ["Al", 0.4794, 0.579, 0.8337], ["O", 0.1211, 0.9423, 0.8775], ["O", 0.0797, 0.6586, 0.7629], ["Ge", 0.513, 0.338, 0.6709], ["O", 0.6605, 0.8226, 0.6568], ["Al", 0.7855, 0.5582, 0.7118], ["O", 0.158, 0.7335, 0.8472], ["O", 0.7929, 0.9025, 0.8122], ["O", 0.8476, 0.4303, 0.7079], ["O", 0.9834, 0.338, 0.9148], ["O", 0.2042, 0.517, 0.8766], ["Ge", 0.21, 0.8459, 0.8801], ["Al", 0.2108, 0.6822, 0.738], ["O", 0.8672, 0.4986, 0.8054], ["O", 0.6405, 0.0117, 0.8493], ["Ge", 0.097, 0.5518, 0.8498], ["O", 0.8568, 0.1681, 0.6569], ["O", 0.8379, 0.1585, 0.9618], ["Al", 0.7675, 0.9733, 0.7368], ["O", 0.5178, 0.4906, 0.9626], ["O", 0.7978, 0.1447, 0.7195], ["O", 0.5005, 0.484, 0.6552], ["Ge", 0.682, 0.1184, 0.938], ["O", 0.5635, 0.4151, 0.9151], ["O", 0.9249, 0.328, 0.763], ["Al", 0.2482, 0.5101, 0.6819], ["O", 0.0708, 0.1543, 0.9103], ["O", 0.5782, 0.8816, 0.7162], ["O", 0.3392, 0.6705, 0.6552], ["O", 0.4604, 0.7344, 0.9082], ["O", 0.1248, 0.2505, 0.8601], ["O", 0.6334, 0.2572, 0.7532], ["Ge", 0.4837, 0.3272, 0.8765], ["Al", 0.5727, 0.1189, 0.7817], ["Al", 0.7572, 0.0431, 0.8148], ["O", 0.4274, 0.9872, 0.7603], ["O", 0.0017, 0.5145, 0.6552], ["Al", 0.529, 0.8777, 0.8781], ["O", 0.1832, 0.3319, 0.7751], ["O", 0.5051, 0.9648, 0.6581], ["O", 0.9316, 0.1996, 0.8141], ["O", 0.1807, 0.3645, 0.6569], ["O", 0.3539, 0.7023, 0.9636], ["O", 0.6133, 0.2935, 0.8621], ["Al", 0.577, 0.1362, 0.843], ["O", 0.1826, 0.9924, 0.7691], ["Ge", 0.3169, 0.15, 0.8094], ["O", 0.1427, 0.8244, 0.963], ["Ge", 0.2895, 0.9962, 0.7386], ["Al", 0.4938, 0.8689, 0.7521], ["O", 0.1475, 0.3095, 0.9638], ["Ge", 0.8647, 0.3935, 0.9004], ["O", 0.3385, 0.1965, 0.962], ["O", 0.2724, 0.8499, 0.7179], ["O", 0.857, 0.5373, 0.9188], ["O", 0.6714, 0.784, 0.754], ["O", 0.6751, 0.3386, 0.9647], ["O", 0.9636, 0.706, 0.7035], ["Al", 0.6977, 0.4908, 0.9438], ["Al", 0.9338, 0.1556, 0.6898], ["O", 0.0121, 0.5206, 0.9634], ["Ge", 0.3891, 0.3389, 0.9357], ["Al", 0.5131, 0.8176, 0.9431], ["Al", 0.1276, 0.2977, 0.8178], ["O", 0.8269, 0.6806, 0.6548], ["O", 0.49, 0.4959, 0.8681], ["Al", 0.1767, 0.1243, 0.8774], ["O", 0.6601, 0.3331, 0.655], ["O", 0.089, 0.4569, 0.8179], ["Al", 0.7284, 0.7514, 0.7899], ["O", 0.8373, 0.6535, 0.9631], ["O", 0.3052, 0.431, 0.9151], ["Ge", 0.9135, 0.6189, 0.7758], ["O", 0.9776, 0.9755, 0.6562], ["O", 0.1564, 0.5863, 0.7028], ["O", 0.3361, 0.2134, 0.9023], ["O", 0.4388, 0.0806, 0.8135], ["Ge", 0.0666, 0.6636, 0.6801], ["O", 0.9416, 0.0575, 0.7588], ["O", 0.1629, 0.8158, 0.6567], ["Ge", 0.0247, 0.6678, 0.9422], ["Al", 0.3766, 0.4385, 0.7815], ["Ge", 0.1255, 0.3351, 0.895], ["Al", 0.0406, 0.2515, 0.7501], ["Ge", 0.5551, 0.6479, 0.7263], ["O", 0.7074, 0.6784, 0.7036], ["Al", 0.503, 0.3215, 0.7424], ["O", 0.0808, 0.2857, 0.7116], ["O", 0.131, 0.7123, 0.9089], ["O", 0.3645, 0.1677, 0.7239], ["Ge", 0.7974, 0.2982, 0.7336], ["O", 0.4705, 0.7125, 0.8544], ["O", 0.3625, 0.6891, 0.7561], ["Al", 0.8981, 0.3497, 0.8036], ["O", 0.6564, 0.8282, 0.9641], ["O", 0.9104, 0.7816, 0.7864], ["O", 0.4003, 0.9426, 0.8783], ["O", 0.862, 0.9659, 0.7033], ["Al", 0.008, 0.1531, 0.9467], ["O", 0.5287, 0.0065, 0.962], ["O", 0.3559, 0.1841, 0.6578], ["O", 0.4207, 0.2898, 0.7829], ["Al", 0.0181, 0.9781, 0.7833], ["O", 0.9895, 0.0023, 0.9646], ["O", 0.5703, 0.5968, 0.8007], ["Ge", 0.8239, 0.8259, 0.6759]]}, "definitions": "The barrier for holes is the channel's valence edge less the insulator's, and that for electrons is the insulator's conduction edge less the channel's. By our own rule, the glass's valence edge passes over one filled level for every 20 anions, which in oxides usually puts it 0.2 to 0.7 eV under the highest, and with nitrogen can put it further. Its conduction edge passes over up to as many empty levels that are spread over fewer than ten atoms.", "run_times": ["r²SCAN and HSE06 on the channel's crystal (8 atoms): 8 s on 16 vCPUs (Intel Xeon).", "melt, quench and vibrations of the glass with PET-MAD, 6 runs (116 atoms): 2,377 to 3,209 s each on 4 vCPUs (AMD EPYC).", "r²SCAN relaxation of the glass in the DFT code, 6 runs (116 atoms): 170 to 387 s each on 16 vCPUs (AMD EPYC, Intel Xeon).", "levels of the glass in the DFT code, once with HSE06 and twice with dielectric-dependent PBE0, 6 runs (116 atoms): 204 to 743 s each on 16 vCPUs (AMD EPYC, Intel Xeon).", "melt and quench of the insulator on the channel with PET-MAD, 10 runs (288 atoms): 1,035 to 1,558 s each on 16 vCPUs (AMD EPYC).", "r²SCAN relaxation of the stack in the DFT code, 10 runs (384 atoms): 183 to 391 s each on 16 vCPUs (AMD EPYC, Intel Xeon)."]}